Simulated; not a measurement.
{"film": "amorphous Y₂O₃", "guest": "Hf", "method": "Plane-wave PAW DFT in our DFT code, at Γ, in fixed periodic cells with one added atom of the guest. Many starts were proposed by a learned potential, and r²SCAN found every structure here, with a cutoff of 330 eV, coarse grids and a held total spin. Energies are single points at those structures, with a free spin and the program's search for lower electronic states, in r²SCAN, r²SCAN+rVV10 and PBEsol at 570 eV, and in HSE06 and DD-PBE0 at 510 eV. (The cutoffs are smooth, and the program's warnings quote their upper ends, 10% higher.) Another method may prefer another site, spin or path than r²SCAN's. DD-PBE0 is PBE0 with 1/ε∞ of exact exchange, here 0.26. A full shell with a wide gap was tested for a magnetic state only in r²SCAN. There is no spin–orbit coupling, and no thermal or zero-point term. A cell's highest filled and lowest empty Kohn–Sham levels are given where they lie at the guest, shifted for its images, which can put them outside the gap.", "cells": "The film is modelled by 6 periodic cells, with no surface, which were chosen from 12 for a low energy and a wide gap. First the learned potential PET-MAD-S 1.6 quenched them from the melt at a median rate of about 600 K/ps, with springs to keep hot anions from pairing. r²SCAN, in an earlier build of our DFT code, then aged each by keeping whichever of over 100 local disturbances lowered it, and r²SCAN+rVV10 relaxed it to zero stress. This record uses 1 of them. Cell 1 is left out, as its film partly crystallised during the searches.", "check_against_measurements": "We found no measured energy of solution or charge level to check these against. Ten ions' bonds in silica, two silicate glasses and As₂Se₃ were a mean of 3.7% from those in X-ray absorption, and mostly too long, which missed our mark of 3%. The measured ions have compensating charges nearby, which these lack, and six are in a glass of another composition.", "known_errors": "Cells scatter by a median 0.14 eV, and in 10 trials another seed's first search moved the stablest energy by a mean of 0.15 eV (each about 6% of a typical one), and at worst by 0.65 eV. In cells four times as large, 9 energies at charge +1 moved by a mean of 0.02 eV (about 1%), 16 at +2 by 0.10 eV (2%), and 10 at higher charges by 0.25 eV (5%), and at worst by 0.53 eV. About a tenth of charged sites have a potential that is centred away from the guest, and can be further off. VASP's r²SCAN, at the same structures, differed from 21 energies of solution by a mean of 0.04 eV (1.5%). A search twice as hard found a site over 0.1 eV lower for 16 of 81 charges, and ended that much higher for 3. Real films have rarer and deeper sites, and other defects, than a few small cells do, and their density may differ.", "film_alone": {"atoms_in_a_cell": {"O": 63, "Y": 42}, "density_g_per_cm3": 5.19, "r²SCAN_permittivity_at_Γ_as_a_median_of_three_cells": {"static": 17.87, "optical": 3.85}, "gap_at_Γ_eV": {"r²SCAN": 4.22, "r²SCAN+rVV10": 4.15, "PBEsol": 3.64, "HSE06": 5.21, "DD-PBE0": 6.03}}, "definitions": "An energy of solution is that of moving one atom from its own crystal (hcp Hf, relaxed in each semilocal method on a dense mesh), or from the vacuum, to the lowest site found in a cell. Any electrons go to or from the middle of that method's gap. A real contact sets another Fermi level, and each eV higher adds the charge × 1 eV, so a negative energy needn't mean that the metal dissolves. A charge is the whole cell's, and needn't be the guest's oxidation state. Its images are corrected by Kumagai and Oba's scheme. Charges from 0 to +4 were tried. A learned potential relaxed over 100 starts in a cell, in its voids and its bonds, and at each charge r²SCAN relaxed the lowest few and some others. In cell 2 r²SCAN also started from low sites found there for Ru and Sn. The guest replaces no atom, so a slow reaction with the film could end lower. A charge has values only if r²SCAN leaves no loose electron, hole or spin in the film in at least half of the cells, though the film's own bonds may take up or give a pair of electrons. A level under 0 or over the gap lies in a band. Two of the film's atoms count as bonded up to 0.33 Å over their covalent radii's sum, unless both are Si, Ge, B or P and they share two or more N, O or C neighbours. A bond is listed as broken or made only if their distance also changes by over 0.5 Å, and a metal's contacts with metals, Si or Ge aren't listed.", "stablest_charge_at_mid-gap": {"r²SCAN": "+4", "r²SCAN+rVV10": "+4", "PBEsol": "+4", "HSE06": "+4", "DD-PBE0": "+4"}, "references'_moments_μB": {"the_free_atom": 2.0}, "mean_charge_levels_over_the_valence_edge_eV": {"r²SCAN+rVV10": {"+4/+3": 2.93}, "PBEsol": {"+4/+3": 2.67}, "HSE06": {"+4/+3": 3.8}, "DD-PBE0": {"+4/+3": 4.24}}, "methods_agree_on": {"the_stablest_charge": true, "the_sign_from_its_crystal": true, "the_sign_from_the_free_atom": true}, "by_charge": {"+3": {"mean_from_its_crystal_eV": {"r²SCAN": -3.66, "r²SCAN+rVV10": -3.94, "PBEsol": -3.55}, "mean_from_the_free_atom_eV": {"r²SCAN": -10.02, "r²SCAN+rVV10": -10.62, "PBEsol": -10.61, "HSE06": -10.3, "DD-PBE0": -10.44}, "r²SCAN_lowest_sites": {"cell 2": {"charge_correction_in_that_eV": 0.64, "film's_bonds_changed": {"broken": {"Y–O": 19}, "made": {"Y–O": 21}}, "neighbours_Å": "O 1.98, O 2.02, O 2.09, O 2.09, O 2.25", "guest's_Bader_charge_e": 2.17, "cell's_moment_μB": 1.0, "guest's_Hirshfeld_moment_μB": 0.35, "highest_filled_level": {"over_the_film's_valence_edge_eV": 2.32, "share_on_the_guest": 0.3}, "atoms_within_3.6_Å_of_the_guest_xyz": "O -0.93 -1.08 1.37; O 1.68 0.91 0.65; O -0.70 1.05 -1.66; O -0.25 -1.55 -1.38; O -1.07 1.60 1.16; Y 0.97 -3.10 -0.23; Y -2.05 2.52 -0.67; Y -2.17 -0.67 -2.45; Y 2.97 -0.76 1.39; Y 0.89 2.48 2.15; Y -2.08 0.27 2.73; O 2.45 0.33 -2.58"}}}}, "charges_with_no_value": {"0": "In r²SCAN an electron lies in the film, away from the guest, in most or all of the cells.", "+1": "In r²SCAN an electron lies in the film, away from the guest, in most or all of the cells.", "+2": "In r²SCAN an electron lies in the film, away from the guest, in most or all of the cells."}, "run_times": ["the guest's starting places, by geometry alone: 6 s on 4 vCPUs (AMD EPYC 9755).", "relaxations with a learned potential, and not DFT, 10 runs (106 atoms): 5 to 13 s each on one shared H100.", "relaxations at each charge, in r²SCAN at the searches' cutoff, in our DFT code (106 atoms): 157 s on one H100.", "relaxations at each charge, in r²SCAN at the searches' cutoff, in our DFT code, 6 runs (106 atoms): 255 to 2,083 s each on 4 vCPUs (AMD EPYC 9755).", "relaxations of the film with the guest taken out, in r²SCAN at the searches' cutoff, in our DFT code, 5 runs (105 atoms): 309 to 1,067 s each on 4 vCPUs (AMD EPYC 9755).", "single points in r²SCAN, with the search for lower states, in our DFT code, 5 runs (105 atoms): 148 to 443 s each on 8 vCPUs (AMD EPYC 9755).", "single points in r²SCAN, then r²SCAN+rVV10, then PBEsol, with the search for lower states, in our DFT code, 6 runs (105 to 106 atoms): 120 to 912 s each on 8 vCPUs (AMD EPYC, AMD EPYC 9755).", "single points in HSE06, then DD-PBE0, with the search for lower states, in our DFT code (105 atoms): 14 s on one H200.", "single points in HSE06, then DD-PBE0, with the search for lower states, in our DFT code, 5 runs (106 atoms): 17 to 72 s each on one H100.", "the free atom in r²SCAN, in our DFT code (1 atoms): 132 s on 8 vCPUs (AMD EPYC).", "the free atom in r²SCAN+rVV10, in our DFT code (1 atoms): 177 s on 8 vCPUs (AMD EPYC).", "the free atom in PBEsol, in our DFT code (1 atoms): 54 s on 8 vCPUs (AMD EPYC).", "the free atom in HSE06, in our DFT code (1 atoms): 108 s on 8 vCPUs (AMD EPYC).", "the free atom in DD-PBE0, in our DFT code (1 atoms): 175 s on 8 vCPUs (AMD EPYC 9755).", "the guest's own crystal, relaxed in r²SCAN, in our DFT code (2 atoms): 23 s on 8 vCPUs (AMD EPYC).", "the guest's own crystal, relaxed in r²SCAN+rVV10, in our DFT code (2 atoms): 26 s on 8 vCPUs (AMD EPYC).", "the guest's own crystal, relaxed in PBEsol, in our DFT code (2 atoms): 13 s on 8 vCPUs (AMD EPYC)."]}